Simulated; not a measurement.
{"formula": "Ba3S2", "space_group": "R-3m", "property": "relaxed structure and formation energy", "method": {"name": "r²SCAN+rVV10", "program": "dft", "known_error": "On layered crystals in our tests, it missed measured formation enthalpies by 0.08 eV per atom and volumes by 1.9% on average. Its competing phases and elements may have used any of our builds. Put on one zero, their energies agreed within 0.13 meV per atom in nine of ten, but about one magnetic run in fifty ended in another state."}, "notes": ["A learned potential took the relaxation's first steps, and DFT finished it. No distortion of lower symmetry was looked for, except any that an order of spins or orbitals brings, so the crystal may be unstable against one.", "The states at the Fermi level are averaged over about 0.1 eV.", "A label such as Ba1 counts that element's sites, in the structure's order.", "The formation energy is relative to bcc Ba and orthorhombic S₈."], "caution": "Some of these results are doubtful; see the notes after them.", "structure": {"cell": {"a": 4.5, "c": 34.226}, "sites": [["Ba", "3a", 0, 0, 0], ["Ba", "6c", 0, 0, 0.2267], ["S", "6c", 0, 0, 0.388]], "relaxed_in": "r²SCAN+rVV10", "before_relaxation": {"source": "a calculated one from the Alexandria database", "space_group": "R-3m", "cell": {"a": 4.527, "c": 34.597}, "sites": [["Ba", "3a", 0, 0, 0], ["Ba", "6c", 0, 0, 0.2274], ["S", "6c", 0, 0, 0.3883]]}}, "values": {"formation_energy_eV_per_atom": -1.91, "cohesive_energy_eV_per_atom": 4.48, "band_gap_eV": 0.0, "states_at_fermi_level_per_eV_per_atom": 0.59, "unenhanced_sommerfeld_coefficient_mJ_per_K2_per_mol_of_atoms": 1.4, "density_g_per_cm3": 3.95, "volume_Å3_per_atom": 40.02, "magnetic_order": "antiferromagnetic", "kind_of_order_is_decided_in_this_method": true, "net_moment_μB_per_formula_unit": 0.0, "dimensions_of_bonding": 2, "is_polar": false, "nearest_neighbours_Å": {"Ba–S": 3.15}, "neighbours": {"Ba1": "6 S at 3.20 Å [BaS₆ octahedron]", "Ba2": "3 S at 3.15 Å [BaS₃, with angles of 91°]", "S": "6 Ba (3 at 3.15 and 3 at 3.20 Å)"}, "energy_above_hull_meV_per_atom": null}, "notes_on_the_results": {"notes": ["The energy above the hull has no value, since the competing phases weren't searched for spins that no one atom holds, which could lower them too. Nor were the elements, so the formation energy may be too low. The crystal's state without spin lies at least 62 meV per atom above the hull, by our list of measured and predicted phases in the same method, and perhaps much more.", "Through its 6 S, Ba1 shares edges with 12 Ba, and corners with 6 Ba (Ba–S–Ba 179°). Through its 3 S, Ba2 shares edges with 3 Ba, and corners with 9 Ba (Ba–S–Ba 91 to 179°).", "The strongest bonds, judged by their lengths, form layers, and the shortest contact between those is Ba–Ba at 4.86 Å.", "The spin density's absolute value adds up to 0.87 μB per formula unit, and the moments within atomic spheres, without their signs, to 0.03. Before it's relaxed, this state lies 11.7 meV per atom below the one without spin. Another pattern of the spins is too close in energy to rank, so the pattern is in doubt, and with it the bands near the Fermi level. DFT often gives a metal weak moments that the real one lacks, so this one's may not be real.", "The lowest ferrimagnetic state lies 4.6 meV per atom above this one, with the full k-points and before either is relaxed.", "In its magnetic order, a distortion strains the crystal by up to 0.3%, which is averaged out in the structure that is given."]}, "run_times": {"relaxation_and_ground_state": ["The learned potential PET-MAD, first guess at the structure, which DFT may not use (5 atoms): 11 s on 4 vCPUs (AMD EPYC).", "r²SCAN+rVV10 single point, 3 runs (5 atoms): from 7 s (169 k-points, light settings) to 11 s (50 k-points, spin-polarised) on 4 vCPUs (AMD EPYC), summing to 28 s.", "r²SCAN+rVV10 relaxation, 2 runs (5 atoms, 6 steps): 12 s (578 k-points) and 15 s (242 k-points, spin-polarised) on 16 vCPUs (AMD EPYC).", "r²SCAN+rVV10 single point, 21 runs: from 10 s (5 atoms, 128 k-points, spin-polarised, light settings) to 6.8 min (10 atoms, 392 k-points, spin-polarised) on 4 vCPUs (Intel Xeon), summing to 29 min.", "r²SCAN+rVV10 single point (10 atoms, 64 k-points, spin-polarised, light settings): 67 s on 4 vCPUs (Intel Xeon).", "r²SCAN+rVV10 relaxation (10 atoms, 100 k-points, spin-polarised, 5 steps): 1.8 min on 4 vCPUs (Intel Xeon).", "r²SCAN+rVV10 relaxation (10 atoms, 392 k-points, spin-polarised, 2 steps): 70 s on 16 vCPUs (Intel Xeon).", "r²SCAN+rVV10 single point with band energies (10 atoms, 392 k-points, bands at 190 k-points, spin-polarised): 2.1 min on 16 vCPUs (Intel Xeon).", "Together these used 3.1 vCPU-hours."]}}